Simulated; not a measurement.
{"series": "cyclo[C(CH2CH3)CH2CH2CH2CH2CH]* → cyclo[C(CH2CH3)CH2CH2CH2CHCH]* + H*, on the clean faces of conductors", "what_changes": "the face", "about": "These values are gathered from the members' own records, and the series may have further members that aren't given here. A pair of members is compared in the methods that have both. The methods disagree on it if two put it in opposite orders, each by more than any stated margin, and it's otherwise too close to tell if one is within that margin. Signs are counted likewise. A percentage is null where the mean size is within the margin. Agreement between methods doesn't show that they're right.", "quantities": [{"quantity": "the reaction's energy, in eV", "methods_and_checks": ["Plane-wave PAW DFT. rev-vdW-DF2 made the structures and vibrations, from starts that learned potentials proposed, and r²SCAN+rVV10, optB88-vdW and RPBE are single points on those structures. optB88-vdW is close kin to rev-vdW-DF2, so their agreement shows little, and RPBE has no dispersion, so it binds large fragments too weakly. A star marks what is adsorbed. Each fragment is alone in its cell on a clean face, where a film that grows is crowded and rough. Energies are electronic, with no zero-point energy unless they say so. Against 9 binding energies of H, O and small molecules on Ru, Rh and Ir, derived from measurements, the mean absolute error was 0.33 eV (29% of the mean size) in rev-vdW-DF2, 0.49 (43%) in r²SCAN+rVV10, 0.33 (29%) in optB88-vdW and 0.29 (25%) in RPBE. In rev-vdW-DF2, all of them were too strong. RPBE's error is mostly that of NH₃ and two alkanes, which it binds too weakly or not at all. In rev-vdW-DF2, 7 differences between them of over 0.2 eV (0.61 on average) were 25% off, and 100% had the right sign. So rev-vdW-DF2 missed our pass mark (0.2 eV and 25%, with differences under 50% off and 85% right in sign). Trends between faces are barely tested. No measured case had a halogen, a precursor or a large ligand, or was on Mo or a compound."], "members": [{"member": "Mo(110)", "rev-vdW-DF2": -0.54, "r²SCAN+rVV10": -0.65, "optB88-vdW": -0.46, "RPBE": -0.34}, {"member": "Mo(111)", "rev-vdW-DF2": -0.45, "r²SCAN+rVV10": -0.5, "optB88-vdW": -0.44, "RPBE": -0.41}, {"member": "Mo(321)", "rev-vdW-DF2": -0.83, "r²SCAN+rVV10": -0.9, "optB88-vdW": -0.8, "RPBE": -0.83}, {"member": "Ru(0001)", "rev-vdW-DF2": -0.64, "r²SCAN+rVV10": -0.72, "optB88-vdW": -0.59, "RPBE": -0.37}, {"member": "Ru(10-11)", "rev-vdW-DF2": -0.71, "r²SCAN+rVV10": -0.8, "optB88-vdW": -0.58, "RPBE": -0.52}, {"member": "Ru(10-15)", "rev-vdW-DF2": -0.66, "r²SCAN+rVV10": -0.71, "optB88-vdW": -0.67, "RPBE": -0.57}], "agreement": {"margin": 0.05, "all methods but RPBE": {"on_each_member's_sign": {"agree": 6, "disagree": 0}, "on_each_pair's_order": {"agree": 11, "disagree": 1, "too_close_to_tell": 3}}, "all methods": {"on_each_member's_sign": {"agree": 6, "disagree": 0}, "on_each_pair's_order": {"agree": 9, "disagree": 2, "too_close_to_tell": 4}}, "r²SCAN+rVV10 against rev-vdW-DF2": {"on_each_member's_sign": {"agree": 6, "disagree": 0}, "on_each_pair's_order": {"agree": 13, "disagree": 0, "too_close_to_tell": 2}, "mean_difference": -0.075, "mean_absolute_difference_as_percent_of_the_mean_size": 11.7, "mean_absolute_difference_in_changes_between_members_as_percent_of_their_mean_size": 17.7}, "optB88-vdW against rev-vdW-DF2": {"on_each_member's_sign": {"agree": 6, "disagree": 0}, "on_each_pair's_order": {"agree": 11, "disagree": 0, "too_close_to_tell": 4}, "mean_difference": 0.0483, "mean_absolute_difference_as_percent_of_the_mean_size": 8.1, "mean_absolute_difference_in_changes_between_members_as_percent_of_their_mean_size": 38.3}, "RPBE against rev-vdW-DF2": {"on_each_member's_sign": {"agree": 6, "disagree": 0}, "on_each_pair's_order": {"agree": 10, "disagree": 1, "too_close_to_tell": 4}, "mean_difference": 0.132, "mean_absolute_difference_as_percent_of_the_mean_size": 20.6, "mean_absolute_difference_in_changes_between_members_as_percent_of_their_mean_size": 79.4}}}, {"quantity": "the barrier, as the rise from the reactants to the highest of them, the top and the products, in eV", "methods_and_checks": ["Plane-wave PAW DFT. rev-vdW-DF2 made the structures and vibrations, from starts that learned potentials proposed, and r²SCAN+rVV10, optB88-vdW and RPBE are single points on those structures. optB88-vdW is close kin to rev-vdW-DF2, so their agreement shows little, and RPBE has no dispersion, so it binds large fragments too weakly. A star marks what is adsorbed. Each fragment is alone in its cell on a clean face, where a film that grows is crowded and rough. Energies are electronic, with no zero-point energy unless they say so. Against 15 barriers of small molecules on Ru, Rh, Ir and NiAl, derived from measurements (three are those of functionals that match molecular beams, one of them RPBE), the mean absolute error was 0.41 eV (46% of the mean size) in rev-vdW-DF2, 0.50 (55%) in r²SCAN+rVV10, 0.35 (39%) in optB88-vdW and 0.16 (18%) in RPBE. On average rev-vdW-DF2 put the 7 from the gas 0.56 eV (77%) too low, the 5 splittings on the surface 0.29 eV (31%) too low and the 3 recombinations 0.28 eV (22%) too high. In rev-vdW-DF2, 29 differences between them of over 0.2 eV (0.87 on average) were 58% off, and 86% had the right sign. So rev-vdW-DF2 missed our pass mark (0.2 eV and 25%, with differences under 50% off and 85% right in sign). RPBE met it. Trends between faces are barely tested. No measured case had a halogen, a precursor or a large ligand, or was on Mo or a silicide."], "members": [{"member": "Mo(110)", "rev-vdW-DF2": 0.18, "r²SCAN+rVV10": 0.18, "optB88-vdW": 0.2, "RPBE": 0.29}, {"member": "Mo(111)", "rev-vdW-DF2": 0.16, "r²SCAN+rVV10": 0.16, "optB88-vdW": 0.2, "RPBE": 0.21}, {"member": "Mo(321)", "rev-vdW-DF2": 0.25, "r²SCAN+rVV10": 0.25, "optB88-vdW": 0.3, "RPBE": 0.33}, {"member": "Ru(0001)", "rev-vdW-DF2": 0.12, "r²SCAN+rVV10": 0.12, "optB88-vdW": 0.18, "RPBE": 0.22}, {"member": "Ru(10-11)", "rev-vdW-DF2": 0.11, "r²SCAN+rVV10": 0.12, "optB88-vdW": 0.11, "RPBE": 0.25}, {"member": "Ru(10-15)", "rev-vdW-DF2": 0.06, "r²SCAN+rVV10": 0.06, "optB88-vdW": 0.08, "RPBE": 0.1}], "agreement": {"margin": 0.05, "all methods but RPBE": {"on_each_member's_sign": {"agree": 6, "disagree": 0}, "on_each_pair's_order": {"agree": 9, "disagree": 0, "too_close_to_tell": 6}}, "all methods": {"on_each_member's_sign": {"agree": 6, "disagree": 0}, "on_each_pair's_order": {"agree": 7, "disagree": 0, "too_close_to_tell": 8}}, "r²SCAN+rVV10 against rev-vdW-DF2": {"on_each_member's_sign": {"agree": 6, "disagree": 0}, "on_each_pair's_order": {"agree": 10, "disagree": 0, "too_close_to_tell": 5}, "mean_difference": 0.00167, "mean_absolute_difference_as_percent_of_the_mean_size": 1.1, "mean_absolute_difference_in_changes_between_members_as_percent_of_their_mean_size": 4.2}, "optB88-vdW against rev-vdW-DF2": {"on_each_member's_sign": {"agree": 6, "disagree": 0}, "on_each_pair's_order": {"agree": 9, "disagree": 0, "too_close_to_tell": 6}, "mean_difference": 0.0317, "mean_absolute_difference_as_percent_of_the_mean_size": 21.6, "mean_absolute_difference_in_changes_between_members_as_percent_of_their_mean_size": 34.2}, "RPBE against rev-vdW-DF2": {"on_each_member's_sign": {"agree": 6, "disagree": 0}, "on_each_pair's_order": {"agree": 8, "disagree": 0, "too_close_to_tell": 7}, "mean_difference": 0.0867, "mean_absolute_difference_as_percent_of_the_mean_size": 59.1, "mean_absolute_difference_in_changes_between_members_as_percent_of_their_mean_size": 58.3}}}]}